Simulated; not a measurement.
{"formula": "CaTi2Rh3", "space_group": "P4/mmm", "property": "optical response and colour of a metal", "method": {"name": "r²SCAN", "program": "dft", "known_error": "In our tests on 21 metals, its reflectance near 633 nm missed the measured one by 4 percentage points in the median, but by 19 to 28 in copper, TiN and AuAl₂, and in an earlier test by 38 in VN."}, "notes": ["The spectrum is that of independent particles, without local fields or spin–orbit coupling. The free electrons' damping isn't calculated, but taken as 0.1 eV. The transitions between bands are smeared by 0.1 eV, and their lifetimes, which would smooth peaks and dips, are left out.", "A reflectance is a flat surface's at normal incidence, and the colour is that of its mirror reflection in daylight. They and ε are means over polarisations. The film is free-standing and has that mean ε, and the sunlight is AM1.5G. The sphere is far smaller than the wavelength, and a value for a range is a mean over photon energy. The dip is the lowest clear local minimum from 390 to 750 nm, and its place is only rough.", "The lowest plasmon is taken as the first energy at which ε₁ rises through zero with an ε₂ under 2, or under 5 if that zero is sharp. The strongest peak of energy loss can lie far higher. Over 8 eV ε₁ often grazes zero, so the plasmon can be many eV wide, and another zero could have counted. Its energy hasn't been tested against measurement."], "structure": {"cell": {"a": 3.089, "c": 10.41}, "sites": [["Ca", "1a", 0, 0, 0], ["Ti", "2g", 0, 0, 0.3429], ["Rh", "1d", 0.5, 0.5, 0.5], ["Rh", "2h", 0.5, 0.5, 0.2154]], "relaxed_in": "r²SCAN", "starting_structure": "a calculated one from the Alexandria database"}, "values": {"unscreened_plasma_energy_of_free_electrons_eV": 3.61, "least_unscreened_plasma_energy_over_polarisations_eV": 3.19, "polarisation_of_plasmon_and_onset": "along c", "lowest_plasmon_eV": 10.82, "interband_onset_eV": null, "reflectance_percent": {"450 nm": 49, "550 nm": 44, "633 nm": 47, "650 nm": 47}, "permittivity_at_633_nm": {"ε1": 4.7, "ε2": 16}, "dip_in_reflectance": {"wavelength_nm": 560, "reflectance_percent": 44}, "interband_ε2": {"0.5 eV": 51, "0.75 eV": 46, "1 eV": 37, "1.25 eV": 28, "1.5 eV": 21, "2 eV": 16, "3 eV": 20, "5 eV": 9.6}, "colour_CIELAB": {"L*": 73, "a*": 2, "b*": -3, "C*": 4}, "sunlight_absorbed_by_an_opaque_piece_percent": 46, "daylight_through_a_10_nm_film_percent": 27, "width_of_hyperbolic_range_eV": 0.0, "absorption_of_a_small_sphere_in_water_um2_per_um3": {"400 to 700 nm": 11, "700 to 1350 nm": 5.9}, "mean_interband_ε2_from_800_to_2500_nm": 36}, "ground_state": {"method": "r²SCAN", "program": "dft", "energy_above_hull_meV_per_atom": 0, "magnetic_order": "none"}, "notes_on_the_results": {"notes": ["The free electrons' plasma energy is 3.61 eV (3.2 across c and 4.3 along c). The plasmon is given for light polarised along c, where the crystal conducts best. That polarisation's ε₁ first rises through zero at 1.11 eV, but with an ε₂ of 16 that is too damped to count as a plasmon. The lowest zero that is sharp, or has little loss, is the plasmon at 10.82 eV.", "Up to 8 eV, the mean ε₂ of the transitions between bands has a local peak of 22 at 3.2 eV. For light polarised along c, the ε₂ of the transitions between bands is already over 1 at 0.3 eV, the lowest energy that is looked at, so no onset is given. A clear window, in which it stays under 1 just above the plasmon, is looked for only where the plasmon lies under 5 eV.", "At 633 nm, depending on the polarisation, it reflects 50% across c and 42% along c, a contrast of 8 points.", "The absorption of a small sphere of it in water has no strong, clear peak between 0.5 and 5 eV, but rises to 55 μm² per μm³ by 5 eV. The sphere's plasmon needs ε₁ near −3.5 and a small ε₂.", "From 3.22 eV to 4.00 eV, ε₁ is negative for one polarisation and positive for another, and that is the widest of several such stretches. But to count as hyperbolic it has to be larger in size than ε₂ in both, and no such range is 0.05 eV wide. Within that stretch it comes nearest at 3.32 eV, where ε is −1.9 + 22i across c and 6.7 + 16i along c."]}, "run_times": {"this_property": ["r²SCAN single point with independent-particle optics (6 atoms, 588 k-points, 147-point k-mesh for the optics, 105 bands, k·p interpolation between the k-points): 52 s on 4 vCPUs (AMD EPYC)."]}}